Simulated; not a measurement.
{"material": "amorphous La₀.₇Al₀.₃O₁.₅ on SiGe₃", "family": "amorphous insulators on silicon, germanium and other cubic channels", "design": {"channel": "SiGe3", "host": "La", "guest": "Al", "share": 0.3, "nitrogen": 0}, "what": "one periodic stack of amorphous La₀.₇Al₀.₃O₁.₅ and SiGe₃(001), with two interfaces", "formula": "Al14La32Ge64O85Si24", "method": "A stack is periodic, with two abrupt interfaces on SiGe₃(001), and has no native oxide, interlayer, hydrogen or fixed charge. The insulator has just enough extra anions to take the electrons of the faces' cut bonds. The channel is an unstrained, ordered cell of eight atoms, and not a random alloy. The insulator was melted and quenched between the faces by the learned potential PET-MAD, with every mass set to 25 u, under restraints that keep the channel whole, its back bonds free of anions, the anions apart and the film unpolarised. Then r²SCAN relaxed it for up to about eight steps at one k-point, with the channel's inner planes held, and lined up the two sides by the potentials at their atoms. The insulator's edges are medians over 6 cells of the glass alone, which PET-MAD quenched and r²SCAN relaxed. They are from PBE0 with 1/ε∞ of exact exchange, in one snapshot of PET-MAD's zero-point and 300 K vibrations. The channel's edges are HSE06's at r²SCAN's lattice, with the valence edge raised as spin–orbit coupling raises r²SCAN's. The code is our DFT code, but for the channel's lattice and spin–orbit shift and the glass's ε∞, which are VASP's.", "check_against_measurements": {"summary": "This method failed its check, against internal photoemission from one group on 12 channels and photoemission from seven groups on silicon. Between channels, a change in the insulator's conduction edge over the channel's valence edge was 0.68 eV off (root mean square), where 0.5 was allowed and predicting no change gives 0.70. A change of insulator was 0.69 eV off for electrons, against 0.64, and 0.87 for holes, against 0.92. Without silica, both were about twice as far off as predicting no change. Against internal photoemission, the conduction edges of insulators other than silica lay 0.5 eV too low on silicon, on average, and 0.5 eV too high on germanium. Barriers for holes were 0.7 eV too high on average, and Al₂O₃'s and HfO₂'s on silicon 0.9 to 2.3 eV too high. Nine of the alloy channels weren't compared, SiGe among them. The channel's gap, which the barrier for electrons subtracts, is unchecked, as are the density, the permittivity and the bonds.", "properties": {}}, "caveats": ["The potential feels no long-range field, and it sets where the ions near the interface end up, and so the interface's dipole. Melting eight pairs again in r²SCAN moved their mean barriers by up to 0.7 eV, and the standard errors leave that out.", "A stack has a gap if r²SCAN gives it over 0.3 eV at its one k-point. The others are averaged in, and the mean is unsound if they are the majority.", "By our own rule, a cell is partly crystallised if its cations' strongest Bragg peak is over half a perfect crystal's. Glassy ones have 0.15 to 0.4 of it, and some lie between.", "The hybrid's gaps of these glasses can miss those of real films by about 2 eV either way. Silica's is 9.9 eV against a measured 8.9 (Afanas'ev and Stesmans, 2000)."], "this_stack": {"electron_barrier_ev": 2.398, "hole_barrier_ev": 2.29, "r2scan_gap_at_one_k_point_ev": 1.112}, "mean_of_all_stacks": {"electron_barrier_ev": 2.613, "hole_barrier_ev": 2.075, "percent_with_a_gap": 80.0}, "partly_crystallised": false, "strongest_bragg_peak_of_the_cations": 0.17, "mean_atom_of_the_channel_faces": {"bonds_to_insulator_anions": 2.062, "bonds_to_insulator_cations": 0.0, "bonds_along_the_face": 0.0, "share_with_under_four_bonds": 0.0}, "largest_force_left_ev_angstrom": 0.061, "quench_ps": 13.8, "structure_from_learned_potential": {"lattice_angstrom": [[11.229, 0.0, 0.0], [0.0, 11.229, 0.0], [0.0, 0.0, 32.335]], "sites_fractional": [["Ge", 0.9892, 0.971, 0.4346], ["Ge", 0.2645, 0.2777, 0.4381], ["Ge", 0.9817, 0.4999, 0.4391], ["Ge", 0.2739, 0.7726, 0.4325], ["Ge", 0.5045, 0.9742, 0.4274], ["Ge", 0.7695, 0.2688, 0.4364], ["Ge", 0.4919, 0.4749, 0.4368], ["Ge", 0.7599, 0.7669, 0.4262], ["Ge", 0.3748, 0.1271, 0.3944], ["Ge", 0.3809, 0.62, 0.3924], ["Ge", 0.8805, 0.1249, 0.3929], ["Ge", 0.8735, 0.6189, 0.3887], ["Si", 0.1274, 0.3879, 0.3942], ["Si", 0.1304, 0.8754, 0.3893], ["Si", 0.6286, 0.3723, 0.3914], ["Si", 0.6308, 0.8734, 0.3813], ["Si", 0.251, 0.0041, 0.3489], ["Si", 0.2496, 0.5025, 0.3492], ["Si", 0.7554, 0.0065, 0.3467], ["Si", 0.7459, 0.4968, 0.3475], ["Ge", 0.0062, 0.2558, 0.35], ["Ge", 0.0027, 0.7495, 0.3477], ["Ge", 0.5011, 0.2492, 0.349], ["Ge", 0.4988, 0.7454, 0.3459], ["Ge", 0.1264, 0.1236, 0.3039], ["Ge", 0.3736, 0.3764, 0.3039], ["Ge", 0.1264, 0.6236, 0.3039], ["Ge", 0.3736, 0.8764, 0.3039], ["Ge", 0.6264, 0.1236, 0.3039], ["Ge", 0.8736, 0.3764, 0.3039], ["Ge", 0.6264, 0.6236, 0.3039], ["Ge", 0.8736, 0.8764, 0.3039], ["Ge", 0.0014, 0.9986, 0.2595], ["Ge", 0.2486, 0.2514, 0.2595], ["Ge", 0.0014, 0.4986, 0.2595], ["Ge", 0.2486, 0.7514, 0.2595], ["Ge", 0.5014, 0.9986, 0.2595], ["Ge", 0.7486, 0.2514, 0.2595], ["Ge", 0.5014, 0.4986, 0.2595], ["Ge", 0.7486, 0.7514, 0.2595], ["Ge", 0.3736, 0.1236, 0.2161], ["Ge", 0.3736, 0.6236, 0.2161], ["Ge", 0.8736, 0.1236, 0.2161], ["Ge", 0.8736, 0.6236, 0.2161], ["Si", 0.1264, 0.3764, 0.2161], ["Si", 0.1264, 0.8764, 0.2161], ["Si", 0.6264, 0.3764, 0.2161], ["Si", 0.6264, 0.8764, 0.2161], ["Si", 0.2486, 0.9986, 0.1736], ["Si", 0.2486, 0.4986, 0.1736], ["Si", 0.7486, 0.9986, 0.1736], ["Si", 0.7486, 0.4986, 0.1736], ["Ge", 0.0014, 0.2514, 0.1736], ["Ge", 0.0014, 0.7514, 0.1736], ["Ge", 0.5014, 0.2514, 0.1736], ["Ge", 0.5014, 0.7514, 0.1736], ["Ge", 0.1264, 0.1236, 0.1302], ["Ge", 0.3736, 0.3764, 0.1302], ["Ge", 0.1264, 0.6236, 0.1302], ["Ge", 0.3736, 0.8764, 0.1302], ["Ge", 0.6264, 0.1236, 0.1302], ["Ge", 0.8736, 0.3764, 0.1302], ["Ge", 0.6264, 0.6236, 0.1302], ["Ge", 0.8736, 0.8764, 0.1302], ["Ge", 0.0045, 0.9981, 0.0833], ["Ge", 0.2477, 0.256, 0.0835], ["Ge", 0.9995, 0.5033, 0.0871], ["Ge", 0.2544, 0.753, 0.0838], ["Ge", 0.5009, 0.9985, 0.0856], ["Ge", 0.7499, 0.2501, 0.087], ["Ge", 0.4995, 0.5044, 0.0828], ["Ge", 0.7516, 0.7492, 0.0835], ["Ge", 0.3764, 0.1231, 0.0391], ["Ge", 0.3639, 0.6198, 0.0361], ["Ge", 0.8656, 0.12, 0.0423], ["Ge", 0.8787, 0.6178, 0.0394], ["Si", 0.1301, 0.3998, 0.0422], ["Si", 0.1388, 0.8837, 0.038], ["Si", 0.6412, 0.3826, 0.0433], ["Si", 0.6263, 0.8785, 0.0423], ["Si", 0.2804, 0.9778, 0.9897], ["Si", 0.2031, 0.5188, 0.9813], ["Si", 0.7223, 0.0148, 0.9986], ["Si", 0.775, 0.4765, 0.9952], ["Ge", 0.9793, 0.2774, 0.0084], ["Ge", 0.0277, 0.7341, 0.9995], ["Ge", 0.5391, 0.2399, 0.0011], ["Ge", 0.4942, 0.7736, 0.9952], ["O", 0.1979, 0.2306, 0.4844], ["La", 0.2728, 0.862, 0.6076], ["La", 0.2889, 0.5321, 0.6271], ["O", 0.5544, 0.5253, 0.4834], ["La", 0.0676, 0.7921, 0.6864], ["Al", 0.7561, 0.2423, 0.7744], ["O", 0.1816, 0.3631, 0.641], ["O", 0.7174, 0.8594, 0.6085], ["O", 0.5859, 0.9277, 0.7357], ["Al", 0.2782, 0.1003, 0.8934], ["La", 0.627, 0.8209, 0.7968], ["O", 0.8562, 0.7267, 0.5497], ["O", 0.8305, 0.1464, 0.8098], ["O", 0.7004, 0.7327, 0.4747], ["O", 0.4903, 0.3771, 0.8732], ["O", 0.0863, 0.0714, 0.7664], ["O", 0.336, 0.9718, 0.7691], ["O", 0.491, 0.8463, 0.6372], ["O", 0.3369, 0.4702, 0.9711], ["La", 0.6453, 0.4639, 0.8156], ["Al", 0.0405, 0.3338, 0.6645], ["O", 0.1695, 0.5709, 0.805], ["La", 0.6538, 0.9818, 0.6641], ["Al", 0.5585, 0.8358, 0.5866], ["O", 0.0478, 0.2067, 0.9647], ["O", 0.4603, 0.0595, 0.6824], ["O", 0.1283, 0.4397, 0.9474], ["O", 0.1585, 0.6566, 0.9742], ["La", 0.1441, 0.296, 0.7667], ["O", 0.9029, 0.3933, 0.6467], ["La", 0.4071, 0.8443, 0.7097], ["O", 0.0727, 0.2065, 0.5644], ["O", 0.207, 0.7416, 0.7426], ["O", 0.4487, 0.276, 0.6133], ["Al", 0.8902, 0.7511, 0.7711], ["O", 0.6226, 0.6956, 0.5647], ["La", 0.2804, 0.4221, 0.854], ["O", 0.614, 0.2687, 0.7945], ["O", 0.7988, 0.6037, 0.6276], ["O", 0.8737, 0.3757, 0.9793], ["La", 0.4084, 0.0051, 0.5205], ["O", 0.0306, 0.9937, 0.4865], ["O", 0.0321, 0.1764, 0.6681], ["La", 0.8347, 0.4967, 0.7117], ["Al", 0.5721, 0.2716, 0.6465], ["O", 0.2425, 0.8004, 0.8307], ["O", 0.6529, 0.4144, 0.652], ["Al", 0.3314, 0.9273, 0.8227], ["O", 0.0405, 0.9023, 0.8861], ["O", 0.4622, 0.1958, 0.5257], ["O", 0.7495, 0.4077, 0.567], ["O", 0.5853, 0.9785, 0.5576], ["O", 0.969, 0.7822, 0.9518], ["O", 0.7731, 0.9566, 0.9566], ["O", 0.9744, 0.5769, 0.4867], ["La", 0.5837, 0.9571, 0.9023], ["La", 0.2931, 0.2749, 0.5546], ["O", 0.2969, 0.0662, 0.5869], ["La", 0.1383, 0.7154, 0.894], ["O", 0.2304, 0.7132, 0.6574], ["O", 0.0426, 0.3961, 0.7162], ["O", 0.5052, 0.3032, 0.9516], ["O", 0.9701, 0.5881, 0.8828], ["Al", 0.5505, 0.4496, 0.6947], ["La", 0.499, 0.1474, 0.7478], ["O", 0.4235, 0.5345, 0.6843], ["O", 0.2788, 0.1794, 0.7298], ["O", 0.08, 0.3557, 0.8356], ["Al", 0.2196, 0.0363, 0.7401], ["La", 0.7507, 0.5605, 0.514], ["O", 0.6308, 0.4978, 0.7368], ["O", 0.855, 0.9017, 0.7688], ["O", 0.2089, 0.9607, 0.6919], ["La", 0.9806, 0.9873, 0.8269], ["O", 0.6575, 0.1649, 0.8853], ["La", 0.9905, 0.3398, 0.9038], ["O", 0.8145, 0.3598, 0.861], ["Al", 0.1601, 0.7248, 0.7937], ["Al", 0.7918, 0.2022, 0.8602], ["O", 0.4182, 0.8193, 0.5565], ["La", 0.501, 0.5467, 0.9232], ["La", 0.6491, 0.2058, 0.5544], ["O", 0.8655, 0.874, 0.4474], ["O", 0.3273, 0.3865, 0.785], ["La", 0.9595, 0.5182, 0.8169], ["O", 0.7463, 0.2159, 0.4863], ["O", 0.5823, 0.9979, 0.4735], ["O", 0.916, 0.1362, 0.8875], ["O", 0.9039, 0.9474, 0.6693], ["O", 0.216, 0.6807, 0.5685], ["O", 0.6229, 0.1121, 0.9831], ["O", 0.2435, 0.036, 0.8476], ["La", 0.0626, 0.7492, 0.5311], ["O", 0.8421, 0.0803, 0.5498], ["O", 0.4694, 0.7146, 0.7653], ["La", 0.9812, 0.1949, 0.5071], ["O", 0.5627, 0.756, 0.9452], ["O", 0.4806, 0.9168, 0.84], ["O", 0.8314, 0.3822, 0.7727], ["O", 0.7325, 0.1656, 0.7276], ["O", 0.7133, 0.5413, 0.9568], ["O", 0.7857, 0.6519, 0.7936], ["La", 0.3432, 0.5674, 0.7505], ["La", 0.9777, 0.0031, 0.9406], ["O", 0.3135, 0.5916, 0.8915], ["O", 0.2288, 0.0361, 0.946], ["La", 0.305, 0.1692, 0.6549], ["O", 0.5048, 0.2972, 0.6959], ["O", 0.3882, 0.8897, 0.9765], ["O", 0.2187, 0.2456, 0.8985], ["O", 0.4292, 0.1217, 0.9033], ["O", 0.0712, 0.8847, 0.5903], ["O", 0.2283, 0.7209, 0.4812], ["O", 0.6723, 0.1647, 0.6286], ["O", 0.9368, 0.676, 0.726], ["La", 0.7486, 0.9153, 0.5184], ["Al", 0.5285, 0.2444, 0.8996], ["O", 0.8814, 0.3786, 0.4545], ["La", 0.9755, 0.059, 0.607], ["La", 0.9132, 0.072, 0.7209], ["La", 0.7878, 0.6963, 0.9051], ["O", 0.3698, 0.3875, 0.4564], ["O", 0.3866, 0.8791, 0.4499], ["La", 0.2636, 0.2705, 0.9652], ["La", 0.3907, 0.6341, 0.5249], ["Al", 0.7613, 0.7169, 0.5941], ["O", 0.3474, 0.4732, 0.5616], ["Al", 0.7801, 0.4497, 0.6183], ["O", 0.7297, 0.8616, 0.8664], ["O", 0.6351, 0.601, 0.8709], ["O", 0.0112, 0.7556, 0.8063]]}, "structure_after_r2scan": {"lattice_angstrom": [[11.229, 0.0, 0.0], [0.0, 11.229, 0.0], [0.0, 0.0, 32.335]], "sites_fractional": [["Ge", 0.9834, 0.9631, 0.4335], ["Ge", 0.255, 0.2739, 0.439], ["Ge", 0.9776, 0.4849, 0.4359], ["Ge", 0.2677, 0.7657, 0.4343], ["Ge", 0.5023, 0.9701, 0.4316], ["Ge", 0.7598, 0.2617, 0.4338], ["Ge", 0.4851, 0.4681, 0.434], ["Ge", 0.7627, 0.7586, 0.4276], ["Ge", 0.3724, 0.1228, 0.3973], ["Ge", 0.3768, 0.6191, 0.3927], ["Ge", 0.8744, 0.117, 0.3927], ["Ge", 0.8733, 0.6154, 0.388], ["Si", 0.1256, 0.3799, 0.3925], ["Si", 0.1278, 0.8697, 0.3899], ["Si", 0.6238, 0.3687, 0.3894], ["Si", 0.6297, 0.8708, 0.3849], ["Si", 0.2497, 0.001, 0.3495], ["Si", 0.2479, 0.5004, 0.3485], ["Si", 0.7504, 0.0012, 0.3465], ["Si", 0.7443, 0.4955, 0.3467], ["Ge", 0.0011, 0.2505, 0.3494], ["Ge", 0.0016, 0.7472, 0.347], ["Ge", 0.4958, 0.2439, 0.3486], ["Ge", 0.4985, 0.7453, 0.3467], ["Ge", 0.1264, 0.1236, 0.3039], ["Ge", 0.3736, 0.3764, 0.3039], ["Ge", 0.1264, 0.6236, 0.3039], ["Ge", 0.3736, 0.8764, 0.3039], ["Ge", 0.6264, 0.1236, 0.3039], ["Ge", 0.8736, 0.3764, 0.3039], ["Ge", 0.6264, 0.6236, 0.3039], ["Ge", 0.8736, 0.8764, 0.3039], ["Ge", 0.0014, 0.9986, 0.2595], ["Ge", 0.2486, 0.2514, 0.2595], ["Ge", 0.0014, 0.4986, 0.2595], ["Ge", 0.2486, 0.7514, 0.2595], ["Ge", 0.5014, 0.9986, 0.2595], ["Ge", 0.7486, 0.2514, 0.2595], ["Ge", 0.5014, 0.4986, 0.2595], ["Ge", 0.7486, 0.7514, 0.2595], ["Ge", 0.3736, 0.1236, 0.2161], ["Ge", 0.3736, 0.6236, 0.2161], ["Ge", 0.8736, 0.1236, 0.2161], ["Ge", 0.8736, 0.6236, 0.2161], ["Si", 0.1264, 0.3764, 0.2161], ["Si", 0.1264, 0.8764, 0.2161], ["Si", 0.6264, 0.3764, 0.2161], ["Si", 0.6264, 0.8764, 0.2161], ["Si", 0.2486, 0.9986, 0.1736], ["Si", 0.2486, 0.4986, 0.1736], ["Si", 0.7486, 0.9986, 0.1736], ["Si", 0.7486, 0.4986, 0.1736], ["Ge", 0.0014, 0.2514, 0.1736], ["Ge", 0.0014, 0.7514, 0.1736], ["Ge", 0.5014, 0.2514, 0.1736], ["Ge", 0.5014, 0.7514, 0.1736], ["Ge", 0.1264, 0.1236, 0.1302], ["Ge", 0.3736, 0.3764, 0.1302], ["Ge", 0.1264, 0.6236, 0.1302], ["Ge", 0.3736, 0.8764, 0.1302], ["Ge", 0.6264, 0.1236, 0.1302], ["Ge", 0.8736, 0.3764, 0.1302], ["Ge", 0.6264, 0.6236, 0.1302], ["Ge", 0.8736, 0.8764, 0.1302], ["Ge", 0.0023, 0.9983, 0.0842], ["Ge", 0.2471, 0.2545, 0.0838], ["Ge", 0.9973, 0.5031, 0.0877], ["Ge", 0.2549, 0.7518, 0.0844], ["Ge", 0.4986, 0.999, 0.0856], ["Ge", 0.748, 0.2497, 0.0873], ["Ge", 0.4977, 0.505, 0.0837], ["Ge", 0.7498, 0.7494, 0.0843], ["Ge", 0.3716, 0.121, 0.0386], ["Ge", 0.3584, 0.6139, 0.0368], ["Ge", 0.8603, 0.1148, 0.0431], ["Ge", 0.872, 0.6147, 0.0403], ["Si", 0.1246, 0.3938, 0.0432], ["Si", 0.1328, 0.8788, 0.0396], ["Si", 0.6347, 0.3807, 0.044], ["Si", 0.6214, 0.8745, 0.0427], ["Si", 0.2727, 0.9714, 0.9913], ["Si", 0.1951, 0.5091, 0.9835], ["Si", 0.716, 0.0112, 0.9997], ["Si", 0.7689, 0.4713, 0.9963], ["Ge", 0.9744, 0.2699, 0.0101], ["Ge", 0.021, 0.7289, 0.001], ["Ge", 0.5335, 0.2382, 0.0015], ["Ge", 0.4874, 0.7668, 0.9966], ["O", 0.1781, 0.2398, 0.4845], ["La", 0.2549, 0.811, 0.61], ["La", 0.2798, 0.4821, 0.6275], ["O", 0.5476, 0.5092, 0.4817], ["La", 0.0467, 0.7543, 0.6869], ["Al", 0.7351, 0.2133, 0.7733], ["O", 0.1547, 0.3253, 0.6359], ["O", 0.7001, 0.8106, 0.6087], ["O", 0.5602, 0.8864, 0.7364], ["Al", 0.2694, 0.0876, 0.8951], ["La", 0.5981, 0.7805, 0.797], ["O", 0.8399, 0.6733, 0.5518], ["O", 0.8052, 0.1239, 0.8117], ["O", 0.7039, 0.7066, 0.4743], ["O", 0.4725, 0.3629, 0.8723], ["O", 0.0576, 0.0237, 0.7677], ["O", 0.317, 0.9349, 0.7706], ["O", 0.4734, 0.8023, 0.639], ["O", 0.3283, 0.4596, 0.9723], ["La", 0.6239, 0.4423, 0.8127], ["Al", 0.0199, 0.2927, 0.662], ["O", 0.1478, 0.5564, 0.8105], ["La", 0.6276, 0.9473, 0.6614], ["Al", 0.5399, 0.787, 0.5884], ["O", 0.0403, 0.1982, 0.9664], ["O", 0.4378, 0.0227, 0.6824], ["O", 0.1185, 0.4342, 0.9485], ["O", 0.1497, 0.6478, 0.9775], ["La", 0.1094, 0.2512, 0.7687], ["O", 0.8768, 0.3422, 0.646], ["La", 0.3866, 0.8049, 0.7114], ["O", 0.053, 0.1741, 0.5637], ["O", 0.1764, 0.7203, 0.7457], ["O", 0.3997, 0.2501, 0.6194], ["Al", 0.8655, 0.7178, 0.7707], ["O", 0.6037, 0.6487, 0.5655], ["La", 0.2606, 0.4059, 0.8516], ["O", 0.5929, 0.2465, 0.7922], ["O", 0.7781, 0.5561, 0.6305], ["O", 0.8677, 0.3694, 0.9819], ["La", 0.39, 0.9615, 0.5248], ["O", 0.0388, 0.0033, 0.4816], ["O", 0.0221, 0.1348, 0.6659], ["La", 0.8214, 0.4589, 0.7091], ["Al", 0.5348, 0.2358, 0.6459], ["O", 0.2176, 0.7848, 0.8342], ["O", 0.6226, 0.3742, 0.6493], ["Al", 0.3148, 0.9046, 0.8252], ["O", 0.0192, 0.884, 0.8856], ["O", 0.4374, 0.1532, 0.5303], ["O", 0.7319, 0.3699, 0.5657], ["O", 0.566, 0.931, 0.5608], ["O", 0.9591, 0.7709, 0.9536], ["O", 0.7634, 0.9515, 0.9576], ["O", 0.9768, 0.5497, 0.4853], ["La", 0.5768, 0.9462, 0.9006], ["La", 0.2657, 0.2374, 0.5573], ["O", 0.2652, 0.0173, 0.5901], ["La", 0.12, 0.6925, 0.895], ["O", 0.2131, 0.6622, 0.6625], ["O", 0.0288, 0.3545, 0.7135], ["O", 0.5012, 0.2998, 0.9518], ["O", 0.9512, 0.564, 0.8847], ["Al", 0.5346, 0.4121, 0.6958], ["La", 0.4772, 0.11, 0.7481], ["O", 0.4063, 0.4946, 0.6862], ["O", 0.2508, 0.138, 0.7325], ["O", 0.061, 0.3346, 0.8373], ["Al", 0.1948, 0.9933, 0.7428], ["La", 0.741, 0.5187, 0.5117], ["O", 0.6265, 0.463, 0.7344], ["O", 0.8208, 0.8647, 0.7662], ["O", 0.1867, 0.9213, 0.6934], ["La", 0.9235, 0.9476, 0.8281], ["O", 0.6414, 0.1536, 0.8853], ["La", 0.9762, 0.329, 0.9061], ["O", 0.797, 0.3481, 0.8599], ["Al", 0.1359, 0.7082, 0.7973], ["Al", 0.7764, 0.191, 0.8608], ["O", 0.4, 0.7729, 0.5593], ["La", 0.483, 0.5372, 0.9212], ["La", 0.6334, 0.1678, 0.5502], ["O", 0.8685, 0.8611, 0.4517], ["O", 0.2838, 0.3597, 0.7822], ["La", 0.9392, 0.4913, 0.8171], ["O", 0.7273, 0.2232, 0.4848], ["O", 0.5763, 0.98, 0.4792], ["O", 0.8964, 0.1282, 0.8902], ["O", 0.8859, 0.9123, 0.6666], ["O", 0.2009, 0.632, 0.5705], ["O", 0.62, 0.1122, 0.9851], ["O", 0.2451, 0.0248, 0.8487], ["La", 0.0497, 0.7001, 0.5333], ["O", 0.824, 0.0457, 0.547], ["O", 0.4411, 0.6639, 0.7671], ["La", 0.9612, 0.1806, 0.5062], ["O", 0.549, 0.7457, 0.946], ["O", 0.4655, 0.8895, 0.8418], ["O", 0.8228, 0.346, 0.771], ["O", 0.7137, 0.1276, 0.7282], ["O", 0.7076, 0.5322, 0.9571], ["O", 0.7626, 0.6205, 0.7948], ["La", 0.2939, 0.5356, 0.7455], ["La", 0.9681, 0.9924, 0.9395], ["O", 0.297, 0.5748, 0.8923], ["O", 0.2179, 0.0234, 0.9474], ["La", 0.2677, 0.1241, 0.6574], ["O", 0.4887, 0.26, 0.6984], ["O", 0.3796, 0.8816, 0.9796], ["O", 0.2059, 0.2319, 0.8991], ["O", 0.4182, 0.1116, 0.9082], ["O", 0.0529, 0.8363, 0.5904], ["O", 0.2232, 0.7137, 0.4833], ["O", 0.631, 0.1297, 0.6249], ["O", 0.9196, 0.6378, 0.7279], ["La", 0.7328, 0.8698, 0.5241], ["Al", 0.515, 0.2345, 0.9004], ["O", 0.8723, 0.3693, 0.4516], ["La", 0.9677, 0.0181, 0.6044], ["La", 0.8928, 0.0338, 0.7188], ["La", 0.7752, 0.6772, 0.9032], ["O", 0.3619, 0.3849, 0.4551], ["O", 0.3792, 0.8744, 0.4505], ["La", 0.2559, 0.263, 0.9641], ["La", 0.377, 0.5899, 0.5245], ["Al", 0.7418, 0.6659, 0.5955], ["O", 0.3371, 0.4312, 0.5605], ["Al", 0.7546, 0.4037, 0.6182], ["O", 0.7287, 0.8541, 0.8644], ["O", 0.6172, 0.5921, 0.869], ["O", 0.983, 0.7317, 0.8074]]}, "definitions": "The barrier for holes is the channel's valence edge less the insulator's, and that for electrons is the insulator's conduction edge less the channel's. By our own rule, the glass's valence edge passes over one filled level for every 20 anions, which in oxides usually puts it 0.2 to 0.7 eV under the highest, and with nitrogen can put it further. Its conduction edge passes over up to as many empty levels that are spread over fewer than ten atoms.", "run_times": ["r²SCAN and HSE06 on the channel's crystal in our DFT code (8 atoms): 227 s on 16 vCPUs (AMD EPYC).", "melt, quench and vibrations of the glass with PET-MAD, 6 runs (100 atoms): 1,392 to 1,941 s each on 4 vCPUs (AMD EPYC).", "r²SCAN relaxation of the glass in our DFT code, 6 runs (100 atoms): 110 to 1,092 s each on 16 vCPUs (AMD EPYC, Intel Xeon).", "levels of the glass in our DFT code, once with HSE06 and twice with dielectric-dependent PBE0, 6 runs (100 atoms): 223 to 820 s each on 16 vCPUs (AMD EPYC, Intel Xeon).", "melt and quench of the insulator on the channel with PET-MAD, 10 runs (219 atoms): 623 to 1,328 s each on 16 vCPUs (AMD EPYC, Intel Xeon).", "r²SCAN relaxation of the stack in our DFT code, 10 runs (219 atoms): 292 to 923 s each on 16 vCPUs (AMD EPYC, Intel Xeon)."]}